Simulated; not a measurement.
{"formula": "ScTi4Rh5", "space_group": "P4/mmm", "property": "Bader charges", "method": {"name": "r²SCAN, with Bader's analysis of the density", "program": "our DFT code", "known_error": "In our tests on over 100 crystals, our DFT code's and VASP's mean charges of an element differed by 0.01 e in the median, and by about 0.3 e at most, in perchlorates, where our DFT code's match a calculation with all the electrons."}, "notes": ["Sites are numbered by element in the order of the structure's list, and are given only where an element's atoms differ by 0.05 e or more.", "A Bader charge is not an oxidation state: in a salt it's usually smaller, and in an alloy it also counts how the atoms share the space.", "Our own script averages the atoms' charges, and gives any maximum of the density on a bond between two like atoms of a non-metal or metalloid to those atoms.", "Electrons between the atoms, as in an electride, count as an atom's unless the density has a maximum there."], "structure": {"cell": {"a": 3.028, "c": 16.516}, "sites": [["Sc", "1a", 0, 0, 0], ["Ti", "2g", 0, 0, 0.2058], ["Ti", "2g", 0, 0, 0.4023], ["Rh", "1d", 0.5, 0.5, 0.5], ["Rh", "2h", 0.5, 0.5, 0.1147], ["Rh", "2h", 0.5, 0.5, 0.3061]], "relaxed_in": "r²SCAN", "starting_structure": "a calculated one from the Alexandria database"}, "values": {"mean_charges_e": {"Sc": 1.54, "Ti": 1.46, "Rh": -1.48}, "charges_of_unlike_sites_e": {"Rh1": -1.45, "Rh2": -1.54, "Rh3": -1.44}, "mean_basin_volumes_Å3": {"Sc": 10.6, "Ti": 9.5, "Rh": 20.6}}, "ground_state": {"method": "r²SCAN", "program": "our DFT code", "energy_above_hull_meV_per_atom": 26, "magnetic_order": "none"}, "run_times": {"this_property": ["Our DFT code, r²SCAN single point with Bader charges (10 atoms, 576 k-points): 26 s on 4 vCPUs (AMD EPYC)."]}}